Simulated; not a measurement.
{"defect": "interstitial H", "place": "3.5 Å into the orthorhombic HfO₂ from interface 1, orthorhombic HfO₂(100) under amorphous SiO₂", "stack": "orthorhombic HfO₂(100) on amorphous SiO₂", "series": ["interstitial H in a stack of orthorhombic HfO₂(100) on amorphous SiO₂, by its depth at interface 1, orthorhombic HfO₂(100) under amorphous SiO₂"], "model": "The clean cell has 261 atoms and is 11.3 × 11.3 Å in the plane. It repeats 13 Å of orthorhombic HfO₂ and 13 Å of amorphous SiO₂, with no vacuum. The periodic stack has 13 Å of orthorhombic HfO₂(100), at its own lattice, and 13 Å of amorphous SiO₂, with two abrupt interfaces and no hydrogen. The crystal's longest axis is normal to the interfaces, so it is polarised along them, and not across them. The glass was melted and quenched between the crystal's faces, with springs to keep the crystal whole, on the learned potential NEP89, and then annealed on the learned potential PET-MAD, while a restraint kept the layers from polarising along the normal. This one was chosen from 8 that r²SCAN relaxed, by their energies, gaps, built-in fields and odd coordinations. r²SCAN aged it by keeping whichever of 210 local disturbances lowered it, and relaxed its atoms and its period. It is one model of many possible local structures.", "method": "Plane-wave PAW DFT in our DFT code, with waves that fade out about a cutoff of 510 eV and end at 561, the one k-point (¼, ¼, ¼) and 0.01 eV of Gaussian smearing. The meta-GGA r²SCAN and the screened hybrid HSE06 each relaxed all the atoms, at a fixed lattice. The learned potential PET-MAD, which knows no charge, relaxed 74 starts near this site and proposed 30 forms. Rough neutral single points, and then the relaxed states' orbitals, suggested which charges could be stable with the Fermi level between about -0.2 and 6.3 eV on HSE06's scale below. No charge past ±4 was tried, nor past ±2 in a cell that differs from the clean one only by an O atom or an added H. r²SCAN relaxed the likeliest forms, and some that were built by rule, with the charge +1, 0 or −1. In each charge that it held, it also relaxed any new form among the lowest two that another learned potential found from those forms and 32 or more distortions. That search had two rounds, whose starts and forms are counted together, repeats included. The second had more and other distortions, and handed up to twice as many forms to r²SCAN. HSE06 relaxed the lowest of them and further starts, with the charge +1, 0 or −1. Each charge's lowest state was then solved again, in every functional, with a free spin and a search for lower electronic states. A charge counts only if it stays at the defect. Its periodic images are removed by this study's own solution of Komsa and Pasquarello's model, with a Gaussian charge and a fitted dipole between layers of calculated permittivity, lined up at the far atoms. As a check, HSE06 relaxed each state again in a cell of twice the area, without that search. A layer's band edges are calculated apart, in the same functional on a k-mesh, and lined up by the potential at its inner atoms. They are the bulk material's, and lack a thin layer's confinement, though a monolayer's are those of the lone sheet. A crystal's have r²SCAN's shift from spin–orbit coupling, which nothing else has, and a glass's lie in the tails of its bands. No energy has vibrations or temperature.", "known_errors": "Against 10 measured levels of dangling bonds at Si and SiC under SiO₂, HSE06 was 0.58 eV off on average (28% of the gap). That failed our check, as it did no better between like cases than predicting no change. On Si its +1/0 levels were on average 0.31 eV too low (28%), and its 0/−1 levels 0.13 eV too high (12%). On SiC those of a C adatom over a second-layer C, which may not be the measured centre, were 2.01 eV too high (62%). Against 46 measured levels of main-group defects in bulk crystals, placed in the middle of such stacks' channels, HSE06 gave a value for 43, and was 0.13 eV off on average (7% of the gap). That missed our marks, but beat predicting no change between like cases. Against 24 measured levels of transition metals placed likewise, HSE06 was 0.18 eV off on average (13% of the gap). That passed our check. Against 9 measured levels in insulators, which are less surely assigned, HSE06 gave a value for 7, and was 0.54 eV off on average (8% of the insulator's calculated gap), mostly too low. That missed our marks, but beat predicting no change between like cases. Against 36 measured valence offsets at insulators, HSE06 was 0.73 eV off on average (36% of their size), mostly too low. That missed our marks, but beat predicting no change between like cases. HSE06's isotropic hyperfine couplings were a median of 22% from 9 measured ones. That missed our marks, but beat predicting no change between like cases. This stack's HSE06 barrier for holes from orthorhombic HfO₂ into amorphous SiO₂, as a mean over its interfaces, is 0.52 eV (52%) under the median of 2 laboratories' measurements. A 4×4 k-mesh moved r²SCAN's formation energies of seven defects by up to 0.03 eV (about 1%) in a stack on Si that is 12 Å wide, and a Si vacancy's by 0.18 eV (about 5%) in one of 11 Å. The search for forms had one round unless the method says two, and it can miss a lower one, above all in a glass. After one round, a harder search put some charge over 0.1 eV lower in r²SCAN in 18 of 70 random defects, by 0.55 eV on average (19% of those formation energies) and up to 1.3. After two, a third round did so in 8 of 50 others, by 0.47 eV on average (23% of those formation energies) and up to 1.0. A state with fewer than two unpaired electrons had our DFT code's light search for lower electronic states, and its standard one lowered none of 180 such states. In 139 defects, VASP's r²SCAN levels on the same structures differed by 0.02 eV on average (0.8% of the first layer's HSE06 gap).", "notes": ["In charge −1 the atoms ended in different forms in HSE06 and r²SCAN, so part of their difference is one of structure.", "In HSE06's charge 0 the H is no atom or hydride, but still a proton on an anion, and each electron beyond charge +1 lies on the stack's own atoms beside it."], "conventions": "Edges, levels and orbitals count from each functional's own valence edge of orthorhombic HfO₂, where that layer comes nearest to the defect. A formation energy has the Fermi level there, and exchanges atoms with H₂ molecules. Atoms keep their numbers in the clean stack. The near atoms' places count from the defect's centre, with z across the layers. Each is at its periodic image nearest that, so a bond may cross the cell's edge. An IAO charge is an atom's charge in our DFT code's intrinsic atomic orbitals. A distortion includes any shift of whole layers against each other, which so small a cell can exaggerate.", "band_edges_eV": {"HSE06": {"orthorhombic HfO₂": {"valence": 0.0, "conduction": 6.03}, "amorphous SiO₂": {"valence": -0.58, "conduction": 6.9}}, "HISS": {"orthorhombic HfO₂": {"valence": 0.0, "conduction": 6.91}, "amorphous SiO₂": {"valence": -0.62, "conduction": 7.92}}, "TASK": {"orthorhombic HfO₂": {"valence": 0.0, "conduction": 5.81}, "amorphous SiO₂": {"valence": -0.57, "conduction": 7.92}}, "r²SCAN": {"orthorhombic HfO₂": {"valence": 0.0, "conduction": 4.89}, "amorphous SiO₂": {"valence": -0.51, "conduction": 5.86}}, "G₀W₀ from HSE06, in the bulk crystal, on HSE06's scale, with no like correction to the defect's levels": {"known_error": "G₀W₀'s edges aren't shown to be better than the hybrids'. It has no vertex terms or vibrations, its gap of Si is 1.41 eV, or 26% over the 1.12 measured at room temperature, and a start from r²SCAN made seven crystals' gaps 6 to 15% narrower.", "orthorhombic HfO₂": {"valence": -0.82, "conduction": 6.08}}}, "lowest held charges as the Fermi level rises through the gap of orthorhombic HfO₂": {"HSE06": ["+1", "−1"], "HISS": ["+1", "−1"], "TASK": ["+1", "−1"], "r²SCAN": ["+1", "−1"]}, "charge_transition_levels": [{"charges": "+1/0", "eV": {"HSE06": 5.49, "HISS": 6.3, "TASK": 5.21, "r²SCAN": 4.58}, "against orthorhombic HfO₂": {"in the gap": ["HSE06", "HISS", "TASK", "r²SCAN"]}, "in_HSE06": {"both_charges_can_be_the_lowest": false, "mass_weighted_distortion_angstrom_root_u": 4.8, "note": "The two charges differ in their bonds, so the distortion and any relaxation energy include that rebonding, which may have a barrier.", "from the edges of orthorhombic HfO₂, eV": {"over_valence": 5.49, "under_conduction": 0.54}, "from the edges of amorphous SiO₂, eV": {"over_valence": 6.07, "under_conduction": 1.4}, "at the fixed atoms of charge 0": {"vertical_level_eV": 3.66, "relaxation_energy_eV": 1.83}, "eV in a cell of twice the area": 5.52}}, {"charges": "+1/−1", "eV": {"HSE06": 3.97, "HISS": 4.66, "TASK": 3.5, "r²SCAN": 3.13}, "against orthorhombic HfO₂": {"in the gap": ["HSE06", "HISS", "TASK", "r²SCAN"]}, "in_HSE06": {"both_charges_can_be_the_lowest": true, "mass_weighted_distortion_angstrom_root_u": 8.1, "note": "The two charges differ in their bonds, so the distortion and any relaxation energy include that rebonding, which may have a barrier.", "from the edges of orthorhombic HfO₂, eV": {"over_valence": 3.97, "under_conduction": 2.06}, "from the edges of amorphous SiO₂, eV": {"over_valence": 4.55, "under_conduction": 2.92}, "eV in a cell of twice the area": 3.97}}, {"charges": "0/−1", "eV": {"HSE06": 2.45, "HISS": 3.02, "TASK": 1.8, "r²SCAN": 1.68}, "against orthorhombic HfO₂": {"in the gap": ["HSE06", "HISS", "TASK", "r²SCAN"]}, "in_HSE06": {"both_charges_can_be_the_lowest": false, "mass_weighted_distortion_angstrom_root_u": 5.2, "note": "The two charges differ in their bonds, so the distortion and any relaxation energy include that rebonding, which may have a barrier.", "from the edges of orthorhombic HfO₂, eV": {"over_valence": 2.45, "under_conduction": 3.58}, "from the edges of amorphous SiO₂, eV": {"over_valence": 3.03, "under_conduction": 4.44}, "at the fixed atoms of charge 0": {"vertical_level_eV": 6.0, "relaxation_energy_eV": 3.55}, "at the fixed atoms of charge −1": {"vertical_level_eV": 0.78, "relaxation_energy_eV": 1.67}, "eV in a cell of twice the area": 2.42}}], "U = E(q+1) + E(q−1) − 2E(q), in eV, by q": {"0": {"HSE06": -3.04, "HISS": -3.27, "TASK": -3.41, "r²SCAN": -2.9}}, "charge_states": [{"charge": "+1", "formation_energy_eV": {"HSE06": -2.66, "HISS": -3.31, "r²SCAN": -1.83}, "in_HSE06": {"net_spin_moment_mu_B": 0, "atoms": [{"atom": "H262", "bonds_angstrom": {"O98": 0.97}, "iao_charge": 0.36}, {"atom": "Hf46", "bonds_angstrom": {"O243": 1.94, "O117": 2.009, "O121": 2.058, "O233": 2.082, "O225": 2.086, "O103": 2.416}, "iao_charge": 1.58, "iao_charge_in_the_clean_stack": 1.56}, {"atom": "O98", "bonds_angstrom": {"H262": 0.97, "Hf31": 2.186, "Hf37": 2.271, "Hf42": 2.386}, "bond_angles_degrees": [82.7, 94.8, 101.5, 104.5, 127.9, 128.9], "iao_charge": -0.74, "iao_charge_in_the_clean_stack": -0.8}], "new_bonds_angstrom": {"O98–H262": 0.97}, "broken_bonds_angstrom": {"Hf46–O98": 3.06}, "largest_move_of_a_host_atom_angstrom": {"within 5 Å": 0.4, "beyond": 0.14}, "included_correction_for_periodic_images_eV": 0.01, "near_atoms_angstrom": {"H262": [0.14, 0.24, -0.44], "O98": [0.79, 0.24, 0.28], "O106": [-2.04, -0.4, 0.81], "O80": [-0.62, 1.61, -1.44], "Hf42": [-0.53, 0.07, 2.26], "O118": [-0.95, 1.91, 1.2], "O130": [-0.26, -1.95, 1.55], "Hf31": [2.09, -1.26, -0.63], "O61": [-1.78, -0.64, -1.77], "Hf37": [0.76, 2.48, -0.09], "O81": [0.32, -2.35, -1.09], "Hf38": [-1.51, -2.19, -0.13], "O51": [1.46, -0.1, -2.27], "Hf33": [-2.44, 1.1, -0.49], "O243": [1.3, 0.21, 2.9], "Hf22": [-0.36, -0.01, -3.19], "O83": [2.59, 2.16, -0.97], "O117": [3.39, -0.47, 0.89], "O121": [1.99, 2.62, 1.69], "Hf46": [2.99, 0.93, 2.28], "O103": [4.71, 1.67, 0.75], "O225": [3.79, -0.56, 3.51], "O233": [4.5, 1.96, 3.28]}}, "change of HSE06's formation energy in a cell of twice the area, eV": 0.01, "higher_forms_without_the_electronic_search": {"HSE06": [{"eV_higher": 0.11, "net_spin_moment_mu_B": 0, "new_bonds_angstrom": {"Hf22–H262": 2.42, "Hf27–H262": 2.26, "O81–H262": 0.98}}], "r²SCAN": [{"eV_higher": 0.11, "net_spin_moment_mu_B": 0, "new_bonds_angstrom": {"Hf22–H262": 2.43, "Hf27–H262": 2.26, "O81–H262": 0.99}}, {"eV_higher": 0.25, "net_spin_moment_mu_B": 0, "new_bonds_angstrom": {"Hf37–H262": 2.42, "O51–H262": 0.98}}, {"eV_higher": 0.56, "net_spin_moment_mu_B": 0, "new_bonds_angstrom": {"Hf22–H262": 2.19, "O80–H262": 1.03}}, {"eV_higher": 1.09, "net_spin_moment_mu_B": 0, "new_bonds_angstrom": {"Hf22–H262": 2.15, "Hf33–H262": 2.13, "O61–H262": 1.02}}]}}, {"charge": "0", "formation_energy_eV": {"HSE06": 2.83, "HISS": 2.99, "r²SCAN": 2.75}, "in_HSE06": {"net_spin_moment_mu_B": 1, "atoms": [{"atom": "H262", "bonds_angstrom": {"O98": 1.044, "Hf42": 2.373}, "bond_angles_degrees": [85.0], "iao_charge": 0.24}, {"atom": "Hf46", "bonds_angstrom": {"O243": 1.938, "O117": 2.012, "O121": 2.053, "O225": 2.086, "O233": 2.097, "O103": 2.477}, "iao_charge": 1.57, "iao_charge_in_the_clean_stack": 1.56}, {"atom": "O98", "bonds_angstrom": {"H262": 1.044, "Hf31": 2.146, "Hf37": 2.179}, "bond_angles_degrees": [97.6, 98.6, 131.2], "iao_charge": -0.76, "iao_charge_in_the_clean_stack": -0.8}], "new_bonds_angstrom": {"Hf42–H262": 2.37, "Hf49–O106": 2.35, "O98–H262": 1.04}, "broken_bonds_angstrom": {"Hf46–O98": 2.83}, "largest_move_of_a_host_atom_angstrom": {"within 5 Å": 0.45, "beyond": 0.13}, "hirshfeld_spins": {"Hf38": 0.19, "Hf33": 0.18, "H262": 0.11, "O98": 0.11}, "hyperfine_couplings_MHz": [{"atom": "O98", "isotope": "O-17", "isotropic": -130.6, "principal_values": [-161.5, -115.4, -114.8]}, {"atom": "H262", "isotope": "H-1", "isotropic": 66.0, "principal_values": [42.4, 44.2, 111.4]}, {"atom": "O106", "isotope": "O-17", "isotropic": -18.4, "principal_values": [-39.7, -7.9, -7.6]}, {"atom": "Hf38", "isotope": "Hf-177", "isotropic": 0.8, "principal_values": [-7.0, -5.7, 15.2]}], "localised_orbitals": [{"eV": 4.08, "spin": "up", "filling": 1.0, "share_on_the_near_atoms": 0.88, "largest_shares": {"H262": 0.26, "Hf38": 0.12, "Hf33": 0.11, "O98": 0.1}}, {"eV": 5.75, "spin": "down", "filling": 0.0, "share_on_the_near_atoms": 0.72, "largest_shares": {"H262": 0.17, "Hf38": 0.11, "Hf33": 0.1, "Hf42": 0.06}}], "included_correction_for_periodic_images_eV": 0.0, "near_atoms_angstrom": {"H262": [0.0, 0.0, 0.0], "O98": [0.95, 0.31, 0.32], "O80": [-0.62, 1.61, -1.47], "Hf42": [-0.57, 0.05, 2.3], "O118": [-0.95, 1.86, 1.19], "O130": [-0.26, -1.92, 1.56], "Hf31": [2.08, -1.24, -0.64], "Hf37": [0.76, 2.43, -0.12], "O81": [0.32, -2.33, -1.09], "Hf38": [-1.53, -2.1, -0.1], "Hf33": [-2.37, 1.0, -0.41], "O61": [-1.83, -0.65, -1.76], "O106": [-2.39, -0.45, 1.11], "O51": [1.48, -0.1, -2.3], "Hf22": [-0.36, 0.0, -3.14], "O243": [1.25, 0.24, 3.0], "O83": [2.59, 2.18, -1.01], "O117": [3.41, -0.49, 0.89], "O121": [1.98, 2.63, 1.68], "Hf46": [2.92, 0.9, 2.26], "O103": [4.69, 1.68, 0.72], "O225": [3.77, -0.55, 3.5], "O233": [4.44, 1.95, 3.25]}}, "change of HSE06's formation energy in a cell of twice the area, eV": 0.03, "higher_forms_without_the_electronic_search": {"HSE06": [{"eV_higher": 0.06, "net_spin_moment_mu_B": 1, "new_bonds_angstrom": {"Hf31–H262": 2.41, "Hf38–H262": 2.22}}], "r²SCAN": [{"eV_higher": 0.04, "net_spin_moment_mu_B": 1, "new_bonds_angstrom": {"O98–H262": 0.98}, "broken_bonds_angstrom": {"Hf46–O98": 3.04}}, {"eV_higher": 0.64, "net_spin_moment_mu_B": 1, "new_bonds_angstrom": {"O80–H262": 1.01}}]}}, {"charge": "−1", "formation_energy_eV": {"HSE06": 5.28, "HISS": 6.01, "r²SCAN": 4.44}, "in_HSE06": {"net_spin_moment_mu_B": 0, "atoms": [{"atom": "H262", "bonds_angstrom": {"Hf38": 2.014, "Hf33": 2.098, "Hf42": 2.146}, "bond_angles_degrees": [100.8, 100.9, 102.8], "iao_charge": -0.23}], "new_bonds_angstrom": {"Hf33–H262": 2.1, "Hf38–H262": 2.01, "Hf42–H262": 2.15, "Hf49–O106": 2.23}, "largest_move_of_a_host_atom_angstrom": {"within 5 Å": 0.57, "beyond": 0.08}, "localised_orbitals": [{"eV": 1.23, "spin": "both", "filling": 1.0, "share_on_the_near_atoms": 0.86, "largest_shares": {"H262": 0.35, "O106": 0.17, "O98": 0.08, "O130": 0.06}}], "included_correction_for_periodic_images_eV": 0.02, "near_atoms_angstrom": {"H262": [-0.7, -0.24, 0.04], "O98": [1.27, 0.47, 0.57], "Hf42": [-0.52, 0.05, 2.15], "O80": [-0.61, 1.61, -1.49], "Hf31": [2.01, -1.14, -0.55], "O118": [-0.97, 1.89, 1.14], "Hf37": [0.78, 2.39, -0.09], "O130": [-0.27, -1.95, 1.58], "Hf33": [-2.35, 0.98, -0.39], "O81": [0.3, -2.32, -1.09], "Hf38": [-1.53, -2.07, -0.09], "O61": [-1.86, -0.64, -1.8], "O51": [1.44, -0.05, -2.24], "O106": [-2.5, -0.43, 1.16], "Hf22": [-0.38, 0.02, -3.12], "O243": [1.19, 0.19, 3.13], "O83": [2.61, 2.25, -1.04]}}, "change of HSE06's formation energy in a cell of twice the area, eV": -0.01, "higher_forms_without_the_electronic_search": {"r²SCAN": [{"eV_higher": 0.38, "net_spin_moment_mu_B": 0, "new_bonds_angstrom": {"Hf21–O83": 2.71, "Hf26–H262": 1.92, "Hf31–H262": 1.92, "Hf40–H262": 2.48}}, {"eV_higher": 2.91, "net_spin_moment_mu_B": 0, "new_bonds_angstrom": {"Hf37–H262": 2.35, "Hf50–O92": 2.39, "O98–H262": 0.98}, "broken_bonds_angstrom": {"Hf46–O98": 3.08}}, {"eV_higher": 3.31, "net_spin_moment_mu_B": 0, "new_bonds_angstrom": {"Hf23–O90": 2.49, "O51–H262": 0.99}}]}}], "agreement_of_the_functionals": {"formation_energies_of_one_sign": "3 of 3"}, "run_times": ["r²SCAN relaxation in our DFT code, 27 runs (261 to 262 atoms): 95 to 3,986 s each on 16 vCPUs (AMD EPYC, AMD EPYC 9755, Intel Xeon).", "search of the defect's forms with the learned potential PET-MAD, 2 runs (262 atoms): 235 to 320 s each on 16 vCPUs (AMD EPYC, Intel Xeon).", "r²SCAN single point with a search for lower states in our DFT code (261 atoms): 261 s on 16 vCPUs (AMD EPYC).", "r²SCAN rough single points on the proposed forms in our DFT code, 8 runs (262 atoms): 177 to 419 s each on 16 vCPUs (AMD EPYC, AMD EPYC 9755, Intel Xeon, Intel Xeon 6975P-C).", "relaxations with a learned potential, and not DFT, 6 runs (262 atoms): 8 to 16 s each on one shared H100.", "r²SCAN single point with a search for lower states in our DFT code, 3 runs (262 atoms): 203 to 327 s each on 32 vCPUs (AMD EPYC).", "HSE06 relaxation in our DFT code, 7 runs (261 to 262 atoms): 467 to 998 s each on 32 vCPUs (AMD EPYC, AMD EPYC 9755, Intel Xeon).", "HSE06 single point with a search for lower states in our DFT code (261 atoms): 63 s on one H200.", "HSE06 single point with a search for lower states in our DFT code, 6 runs (262 atoms): 1,519 to 3,674 s each on 32 vCPUs (AMD EPYC, Intel Xeon).", "HISS single point with a search for lower states in our DFT code, 3 runs (262 atoms): 1,335 to 1,650 s each on 32 vCPUs (AMD EPYC).", "HISS single point with a search for lower states in our DFT code (261 atoms): 75 s on one H200.", "TASK single point with a search for lower states in our DFT code, 3 runs (262 atoms): 329 to 464 s each on 32 vCPUs (Intel Xeon).", "TASK single point with a search for lower states in our DFT code (261 atoms): 414 s on 16 vCPUs (AMD EPYC).", "HSE06 relaxation in our DFT code (522 atoms): 42 s on one H200.", "HSE06 relaxation in our DFT code, 3 runs (523 atoms): 59 to 143 s each on one H100."]}